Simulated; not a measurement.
{"formula": "YFe", "space_group": "P6_3/mmc", "property": "magnetic ground state among collinear orders", "method": {"name": "r²SCAN+rVV10", "program": "dft", "known_error": "On metals of V to Ni other than oxides and halides in our tests, it told rightly whether a magnet has a net moment or is an antiferromagnet in 82 of 96, made strong magnets' net moments 14% too large on average, and gave moments to 13 of 22 that have no magnetic order. Its competing phases and elements may have used any of our builds. Put on one zero, their energies agreed within 0.13 meV per atom in nine of ten, but about one magnetic run in fifty ended in another state."}, "notes": ["The moments are spins alone, and a site's is that within a sphere whose radius is about 0.4 of its atom's shortest bond.", "A label such as Fe1 counts that element's sites, in the structure's order.", "r²SCAN puts the magnetic metals Cr, Fe and Co too low in energy beside many of their compounds, so one that has been made can seem unstable, most of all where that element is among its competing phases.", "Plain r²SCAN's moments in the antiferromagnetic metals that we tested were about right where the measured ones are large, but 1 to 2 μB too high where those are about 2 μB or less. Plain r²SCAN also gives moments, small or large, to many metals that have no magnetic order."], "caution": "Some of these results are doubtful; see the notes after them.", "values": {"magnetic_order": "antiferromagnetic", "kind_of_order_is_decided_in_this_method": true, "net_moment_μB_per_formula_unit": 0.0, "site_moments_μB": {"Y": [0.12, -0.12], "Fe1": [1.8, -1.8], "Fe2": [1.73, -1.73]}, "list_of_orders": [{"order": "the ground state's order (spins opposed in none of the Fe1–Fe2 pairs at 2.24 Å and all of the Fe1–Fe1 pairs at 6.92 Å)", "energy_meV_per_magnetic_atom": -35}, {"order": "spins opposed in none of the Fe1–Fe2 pairs at 2.24 Å and half of the Fe1–Fe1 pairs at 6.92 Å", "energy_meV_per_magnetic_atom": -16.6}, {"order": "parallel spins", "energy_meV_per_magnetic_atom": 0}]}, "structure": {"cell": {"a": 3.85, "c": 14.294}, "sites": [["Y", "4f", "1/3", "2/3", 0.6142], ["Fe", "2b", 0, 0, 0.25], ["Fe", "2c", "1/3", "2/3", 0.25]], "relaxed_in": "r²SCAN+rVV10", "starting_structure": "a calculated one from the Alexandria database"}, "ground_state": {"method": "r²SCAN+rVV10", "program": "dft", "energy_above_hull_meV_per_atom": 161}, "notes_on_the_results": {"notes": ["By their coarse meshes of k-points, the list's energies can be several meV off.", "Another structure of this formula, one built by analogy in space group Pnma, lies 26 meV per atom below the crystal.", "Spins are parallel out to 6.67 Å, and opposed in all of the Fe1–Fe1 pairs at 7.15 Å and in all of the Fe1–Fe2 pairs at 7.48 Å. The spins form alternating (001) layers, 7.1 Å apart.", "This is the lowest state found from 20 collinear starts. The list's distances and energies, per Fe, are from rougher runs with fewer k-points, on the structure relaxed from parallel spins. With the two compared states relaxed and with the full k-points, this state lies 46 meV per Fe below parallel spins. The list leaves out further states, from +65 up."]}}